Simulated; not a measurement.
{"formula": "CrTiF5", "space_group": "C2/m", "property": "dielectric response", "method": {"name": "r²SCAN+U (U = 1 eV on Cr and 1.4 eV on Ti) finite displacements for the vibrations and the Born charges, by forces and Berry phases, and HSE06 perturbation theory for the electronic permittivity, at 0 K, in its magnetic order", "program": "dft", "known_error": "In our tests of this method on magnetic insulators in which HSE06 gave a value, most of them with a U, the electronic permittivity was typically 5% from the measured one (12 crystals, whose mean errors reached 10%), and the static one typically 7% (15, many measured at room temperature, whose mean errors reached 21%)."}, "notes": ["Perturbation theory here doesn't take r²SCAN with spin, so the electronic permittivity is HSE06's, on the same structure.", "The indices and the reflectance, at normal incidence, hold well below the gap and above the vibrations, and the polarisability is by Clausius and Mossotti's relation. A single permittivity is a mean over directions, and the single index and the reflectance follow from the mean electronic permittivity. The principal indices are listed lowest first, and the birefringence is their spread.", "Tensors have x along a and y in the plane of a and b, and a Born tensor is that of the atom at its site's listed position, with a row for each direction of the field. An element's sites are numbered in the structure's order.", "The listed frequencies are harmonic, at Γ and transverse, with each degenerate set given once, and a negative one is imaginary. Stability away from Γ wasn't calculated.", "The remaining notes are on the crystal's structure and ground state.", "In our tests on five chlorides and bromides, the gap in r²SCAN with a U was up to 1.5 eV too narrow. We have tested no fluoride, whose gap may be several eV too narrow.", "r²SCAN+U can choose the wrong magnetic order, or give one to a crystal that really has none.", "With a U, an order of the d orbitals can distort a crystal far more than it really does."], "caution": "Some of these results are doubtful; see the notes after them.", "values": {"static_permittivity": 5.47, "electronic_permittivity": 2.29, "ionic_permittivity": 3.18, "refractive_index": 1.51, "principal_refractive_indices": [1.482, 1.523, 1.534], "birefringence": 0.052, "reflectance_below_the_gap": 0.042, "electronic_polarisability_Å3_per_formula_unit": 7.25, "static_permittivity_tensor": [[5.29, 0, 0.44], [0, 5.51, 0], [0.44, 0, 5.6]], "electronic_permittivity_tensor": [[2.31, 0, -0.04], [0, 2.35, 0], [-0.04, 0, 2.21]], "born_charges_e": [{"site": "Cr", "mean": 2.26, "tensor": [[2.43, 0, -0.51], [0, 2.56, 0], [-0.38, 0, 1.78]]}, {"site": "Ti", "mean": 3.71, "tensor": [[3.48, 0, 0.03], [0, 4.2, 0], [-0.18, 0, 3.46]]}, {"site": "F1", "mean": -1.26, "tensor": [[-0.96, 0, 0.66], [0, -0.64, 0], [0.66, 0, -2.18]]}, {"site": "F2", "mean": -1.21, "tensor": [[-0.59, 0, 0.02], [0, -2.46, 0], [0.02, 0, -0.56]]}, {"site": "F3", "mean": -1.15, "tensor": [[-1.88, 0, -0.11], [0, -0.6, 0], [-0.07, 0, -0.97]]}], "infrared_active_frequencies_cm-1": [112, 151, 165, 193, 204, 231, 250, 385, 407, 477, 536, 547], "permittivity_that_each_adds": [0.44, 0.12, 0.04, 0.15, 0.31, 0.45, 0.19, 0.01, 0.16, 0.45, 0.31, 0.56], "other_optical_frequencies_cm-1": [-13, 138, 234, 262, 465, 598], "highest_polar_longitudinal_frequency_cm-1": 727}, "structure": {"cell": {"a": 7.239, "b": 7.772, "c": 3.964, "beta": 114.96}, "sites": [["Cr", "2a", 0, 0, 0], ["Ti", "2b", 0, 0.5, 0], ["F", "2d", 0, 0.5, 0.5], ["F", "4g", 0, 0.2527, 0], ["F", "4i", 0.1942, 0, 0.768]], "relaxed_in": "r²SCAN+U (U = 1 eV on Cr and 1.4 eV on Ti)", "starting_structure": "a calculated one from the Alexandria database"}, "ground_state": {"method": "r²SCAN+U", "program": "dft", "energy_above_hull_meV_per_atom": 17, "magnetic_order": "antiferromagnetic"}, "notes_on_the_results": {"notes": ["Of the 3.18 that the ions add to the mean permittivity, 0.56 comes from the vibration at 547 cm⁻¹ (kinetic energy 77% F and 16% Ti), 0.45 from that at 231 cm⁻¹ (75% F, 13% Ti and 11% Cr) and 0.45 from that at 477 cm⁻¹ (72% F, 16% Cr and 11% Ti).", "The lowest optical vibration's kinetic energy is 100% F, and the highest one's 100% F.", "The lowest frequency is too near zero to tell whether the crystal would distort, since for such a vibration a real one under 29 cm⁻¹ can't be told from an imaginary one.", "By site, the lowest vibration's kinetic energy is 58% F2 and 42% F3.", "The structure's symmetry forbids piezoelectricity.", "For comparison, the crystal was relaxed again and calculated wholly in PBEsol, with a U of 2.8 eV on Cr and 4 eV on Ti. Its volume there is 1.3% larger. Its gap on the k-mesh is then 2.82 eV. That gives a mean electronic permittivity of 2.49 and a static one of 5.70, with the lowest vibration at 21 cm⁻¹. That relaxation, and any run in PBEsol with phonons or Berry phases, count in this record's times, but not in its values.", "The remaining notes are on the crystal's structure and ground state.", "The crystal's relaxation began in space group Immm with 7 atoms in the primitive cell, and didn't keep that symmetry.", "The lowest calculated mixture of competing phases rests on the fitted energy of Cr, with which that metal's compounds are usually off by 0.1 eV for each of its atoms, and seldom by over 0.3. Alloys and other metal-rich compounds of Cr are left out in r²SCAN+U, and one of them might lower the mixture."]}, "run_times": {"this_property": ["r²SCAN+U finite-difference Γ-point phonons with their ground state (14 atoms, 100 k-points, spin-polarised): 4.9 min on 16 vCPUs (Intel Xeon).", "r²SCAN+U single point with Berry-phase polarisation, 15 runs (14 atoms, 144 k-points, spin-polarised): 10 to 50 s each on 16 vCPUs (Intel Xeon), summing to 7.8 min.", "HSE06 single point (14 atoms, 32 k-points, spin-polarised): 2.5 min on 16 vCPUs (Intel Xeon).", "HSE06 DFPT permittivity and Born charges with their ground state (14 atoms, 32 k-points, further k-points of its own for the field's response, spin-polarised): 2.9 min on 32 vCPUs (Intel Xeon).", "PBEsol+U single point, 4 runs (14 atoms, spin-polarised): from 9 s (32 k-points, light settings) to 13 s (48 k-points) on 4 vCPUs (Intel Xeon), summing to 45 s.", "PBEsol+U single point (14 atoms, 192 k-points, spin-polarised): 19 s on 16 vCPUs (Intel Xeon).", "PBEsol+U search for the lowest filling of the orbitals, 2 runs (14 atoms, 12 k-points, spin-polarised, light settings): 5 to 46 s each on 4 vCPUs (Intel Xeon).", "PBEsol+U relaxation (14 atoms, 48 k-points, spin-polarised, 6 steps): 13 s on 16 vCPUs (Intel Xeon).", "PBEsol+U single point with band energies, 2 runs (14 atoms, 192 k-points, spin-polarised): 13 s (bands at 33 k-points) and 24 s (bands at 108 k-points) on 16 vCPUs (Intel Xeon).", "PBEsol+U DFPT Γ-point phonons, permittivity and Born charges with their ground state (14 atoms, 100 k-points, 144-point k-mesh for the field's response in a reduced basis, spin-polarised): 12 min on 16 vCPUs (Intel Xeon).", "Together these used 9.2 vCPU-hours."]}}